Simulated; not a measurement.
{"formula": "Cu2MoTe4", "space_group": "I-42m", "property": "refractive index and optical absorption", "method": {"name": "r²SCAN+rVV10 by independent particles, moved to HSE06's gap, without excitons, local fields, phonons or spin–orbit coupling", "program": "dft", "known_error": "In our tests on 54 crystals with direct gaps over 1.2 eV, it missed the refractive index measured below the gap by 3% on average, while Abbe numbers were about a quarter too high, and absorption near the edge was often only half the measured."}, "notes": ["Local fields would lower the index and the absorption most for light polarised perpendicular to its layers. In our tests on four layered semiconductors, that index less the one within the layers was 0.2 to 0.6 too high, so a large birefringence may be half the real one, and a small one many times too small or of the wrong sign. If p, d or f levels of Te form a band edge, spin–orbit coupling mixes them, which can brighten a weak or forbidden transition, though not one that parity forbids, and can shrink the spread between polarisations.", "The onsets share the error of HSE06's gap. In our tests on nine compounds of Cu with an early transition metal, HSE06 was usually too wide, by 0.3 eV on average, and in two such oxides of Ag it was within 0.25.", "Coordinates of k are in the reciprocal axes of the conventional cell.", "The remaining notes are on the crystal's structure and ground state.", "r²SCAN+rVV10 puts Cu's and Ag's filled d levels too high, so such a compound's gap is typically 0.6 to 1.1 eV too narrow, and can close."], "caution": "Some of these results are doubtful; see the notes after them.", "values": {"refractive_index_at_long_wavelengths": 3.65, "electronic_permittivity": 13.3, "refractive_index_at_589_nm": 4.04, "refractive_index_at_589_nm_by_polarisation": {"across c": 4.12, "along c": 4.0}, "birefringence_at_long_wavelengths": 0.109, "birefringence_at_589_nm": 0.123, "abbe_number": null, "onset_of_direct_absorption_at_1_per_μm_eV": 1.04, "onset_above_band_gap_eV": 0.24, "onset_of_direct_absorption_at_10_per_μm_eV": 1.57, "direct_absorption_at_589_nm_per_μm": 46, "efficiency_of_an_ideal_solar_cell_0.5_μm_thick_by_direct_absorption_percent": 21.2}, "structure": {"cell": {"a": 5.726, "c": 11.769}, "sites": [["Cu", "4c", 0, 0.5, 0], ["Mo", "2a", 0, 0, 0], ["Te", "8i", 0.2514, 0.2514, 0.1331]], "relaxed_in": "r²SCAN+rVV10", "starting_structure": "a guess, made by putting other elements into a structure that a learned potential had relaxed, and scaling its cell"}, "ground_state": {"method": "r²SCAN+rVV10", "program": "dft", "energy_above_hull_meV_per_atom": 53, "magnetic_order": "none"}, "notes_on_the_results": {"notes": ["Every transition is moved up by 0.33 eV, which makes the least direct gap 0.99 eV, as in HSE06. The band gap in HSE06 is 0.80 eV, and without phonons nothing is absorbed between the two.", "The transition across r²SCAN+rVV10's least direct gap, at the zone-boundary point k = (0.5, 0.5, 0), is weak: its Kane energy 2|p|²/m is 0.39 eV, as a mean over polarisations (0.58 across c and 0.00 along c). The first transition at that point whose mean Kane energy is 1 eV or more lies 1.36 eV higher.", "Some polarisation reaches 1 per μm at 1.02 eV, and at 1.43 eV all of them do, a spread of 0.41 eV. By axis, it is first reached at 1.02 eV across c and 1.43 eV along c.", "Up to 8 eV, the mean ε₂, smoothed by 0.1 eV, has peaks of 18 at 2.1 eV, 12 at 3.6 eV and 6.7 at 6.9 eV.", "Light of 589 nm lies above the direct gap, so the index there is the real part of a complex one, which we haven't tested and which can change fast with the wavelength. The mean index doesn't rise from 656 nm to 486, where it is 4.61 and 3.31, so it has no Abbe number.", "Sunlight (AM1.5G) offers 54.5 mA/cm² above the band gap of 0.80 eV, of which a film 500 nm thick on a mirror, with no reflection at its front, absorbs 45.0 by direct transitions. With only the radiative loss of a perfect absorber with that gap, a film's efficiency would be 21.2%.", "Spin–orbit coupling, which is left out, narrows the least direct gap by 0.08 eV, and may move the onsets by as much."]}, "run_times": {"this_property": ["HSE06 single point with band energies (7 atoms, 75 k-points, bands at 7 k-points): 41 s on 16 vCPUs (AMD EPYC).", "HSE06 single point (7 atoms, 75 k-points): 37 s on 16 vCPUs (AMD EPYC).", "r²SCAN+rVV10 single point with independent-particle optics, 2 runs (7 atoms, 200 k-points): 36 s (1 k-point for the optics, 17 empty bands) and 5.1 min (40 empty bands, k·p interpolation between the k-points) on 4 vCPUs (AMD EPYC).", "Together these used 44 vCPU-minutes."]}}